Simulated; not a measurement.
{"material": "Cr₃Ge on 3C-SiC(001)", "family": "contacts to silicon carbide", "design": {"semiconductor": "3C-SiC", "face": "(001)", "contact": "Cr3Ge"}, "name": "Cr₃Ge on 3C-SiC(001)", "semiconductor": "3C-SiC", "semiconductor_face": "(001)", "contact": "Cr3Ge", "contact_structure": "A15", "contact_space_group": "Pm-3n", "spin": "none, so any magnetic order is left out", "terminating_element": null, "segregated_element": null, "method": "Periodic cells of alternating semiconductor and contact, each with two interfaces and its own orientation of the contact, which takes the strain. The learned potential PET-MAD chose each cell's endings and arrangement. Our DFT code then relaxed all but the semiconductor's middle in r²SCAN (PAW, 480 eV). A barrier joins r²SCAN's Fermi level to the bulk's HSE06 band edges through the electrostatic potential in that middle, with spin–orbit coupling in the valence edge. It and the interface energy are means of the cell's two interfaces. The interface energy is against the bulk semiconductor and the strained contact, whose strain energy is the learned potential's, at the chemical potentials given, which are in the middle of any range that is left free, and against the pure element for any added atoms. That with no reservoir has each cell at the potentials that favour it least, of those that the two crystals allow. A relaxation has settled once its forces are under 0.12 eV/Å and the next step promises under 0.03 eV, or once they are under 0.35 eV/Å and two steps have gained under 0.03 eV.", "check_against_measurements": {"summary": "This method failed its comparison with measurements on such contacts. Against 8 published barriers of cleanly laid or reacted contacts on bare 6H-SiC, it was 0.39 eV off (root mean square), and 0.18 eV too high on average. Seven more, on oxygen-covered 3C-SiC, were 0.71 eV too low. Over all 15, the difference between two contacts was 0.51 eV off, which is worse than the 0.41 eV of predicting none, and had the right sign in only 12 of 23 pairs that differ by 0.2 eV or more. Most compounds, and interface energies, are unchecked. The calculated gaps are 0.11 to 0.14 eV under the measured ones in Hara's thesis (Kyoto University). So these values are this method's, and aren't known to be a real contact's.", "properties": {}}, "notes": ["with one cell, the barrier is that of the arrangement found, and another search could give a different one", "every interface is clean and at 0 K; the search lets the outer 3 to 4 Å of each crystal mix, which for a reactive metal can take up most or all of the contact, as that may be only 11 Å thick", "the search is short and can miss the lowest arrangement, and the barriers have no image lowering or band bending", "the k-mesh is shifted to leave out the zone's centre, so states at a band's very edge aren't sampled; a negative barrier means that the Fermi level lies in the band, and its size is rough", "VASP supplied the band edges' small steps from the k-mesh to the true extrema, and the spin–orbit shift"], "caution": "Some of these results are doubtful; see the notes after them.", "electron_barrier_eV": 0.07, "hole_barrier_eV": 2.15, "hse06_band_gap_eV": 2.22, "interface_energy_J_per_m2": 2.49, "interface_energy_with_no_reservoir_J_per_m2": 2.75, "values_are": "means over the cells", "cells_without_a_result": 0, "barrier_standard_error_eV": 0.27, "barrier_standard_error_is": "from the 0.27 eV by which such a contact's cells usually scatter", "chemical_potentials_against_the_elements_eV": {"Si": -0.36, "C": -0.36, "Cr": -0.07, "Ge": -0.22}, "cells": [{"contact_face": "(110)", "contact_strains_percent": [1.6, -4.2], "area_angstrom2": 56.9, "formula": "C68Cr48Ge18Si72", "electron_barrier_eV": 0.07, "hole_barrier_eV": 2.15, "interface_energy_J_per_m2": 2.49, "rough_electron_barriers_at_the_semiconductors_upper_and_lower_faces_from_the_field_in_its_middle_eV": [-0.05, 0.18], "k_mesh": [4, 4, 1], "largest_force_eV_per_angstrom": 0.051, "relaxation_settled": true, "thickest_mixed_layer_angstrom": 0.6, "contact_atoms": 66, "contact_atoms_over_3.6_angstrom_from_the_semiconductors": 39, "structure_from_the_learned_potential": {"lattice_angstrom": [[6.157, 0.0, 0.0], [0.0, 9.236, 0.0], [-0.068, -2.361, 40.046]], "species": ["Ge", "Ge", "Ge", "Ge", "Cr", "Cr", "Cr", "Cr", "Cr", "Cr", "Cr", "Cr", "Cr", "C", "Cr", "Cr", "Cr", "Ge", "Ge", "Ge", "Si", "Si", "Si", "Si", "Si", "Si", "C", "C", "C", "C", "C", "C", "Si", "Si", "Si", "Si", "Si", "Si", "C", "C", "C", "C", "C", "C", "Si", "Si", "Si", "Si", "Si", "Si", "C", "C", "C", "C", "C", "C", "Si", "Si", "Si", "Si", "Si", "Si", "C", "C", "C", "C", "C", "C", "Si", "Si", "Si", "Si", "Si", "Si", "C", "C", "C", "C", "C", "C", "Si", "Si", "Si", "Si", "Si", "Si", "C", "C", "C", "C", "C", "C", "Si", "Si", "Si", "Si", "Si", "Si", "C", "C", "C", "C", "C", "C", "Si", "Si", "Si", "Si", "Si", "Si", "C", "C", "C", "C", "C", "C", "Si", "Si", "Si", "Si", "Si", "Si", "C", "C", "C", "C", "C", "C", "Si", "Si", "Si", "Si", "Si", "Si", "C", "C", "C", "C", "C", "C", "Si", "Si", "Si", "Si", "Si", "Si", "C", "C", "C", "C", "C", "C", "Si", "Si", "Si", "Si", "Si", "Si", "Ge", "Ge", "Ge", "C", "Cr", "Cr", "Cr", "Cr", "Cr", "Cr", "Cr", "Cr", "Cr", "Cr", "Cr", "Cr", "Ge", "Ge", "Ge", "Ge", "Cr", "Cr", "Cr", "Cr", "Cr", "Cr", "Cr", "Cr", "Cr", "Cr", "Cr", "Cr", "Ge", "Ge", "Ge", "Ge", "Cr", "Cr", "Cr", "Cr", "Cr", "Cr", "Cr", "Cr", "Cr", "Cr", "Cr", "Cr"], "cartesian_positions_angstrom": [[4.682, 4.629, -17.293], [4.716, 9.245, -17.252], [1.618, 6.952, -17.257], [1.618, 2.302, -17.259], [0.831, 4.624, -16.579], [5.48, 2.318, -16.446], [5.482, 6.934, -16.444], [0.831, 9.244, -16.41], [3.168, 8.112, -15.662], [3.168, 1.142, -15.664], [3.117, 3.503, -15.667], [3.116, 5.75, -15.665], [5.658, 4.628, -14.956], [1.603, 4.627, -14.786], [1.174, 6.586, -14.652], [1.177, 2.67, -14.651], [5.091, 9.246, -14.588], [4.724, 6.813, -14.104], [4.726, 2.443, -14.105], [1.493, 9.249, -14.093], [2.831, 3.002, -12.636], [2.832, 6.247, -12.635], [3.308, 9.241, -12.545], [0.224, 6.229, -12.466], [0.223, 3.022, -12.466], [5.97, 9.243, -12.391], [3.033, 4.624, -11.603], [0.007, 4.626, -11.494], [3.083, 1.536, -11.447], [3.083, 7.712, -11.446], [0.004, 7.712, -11.347], [0.004, 1.539, -11.347], [4.586, 4.624, -10.442], [1.551, 4.624, -10.378], [4.599, 1.564, -10.321], [4.599, 7.685, -10.321], [1.564, 7.726, -10.318], [1.563, 1.522, -10.318], [4.603, 6.129, -9.285], [4.603, 3.119, -9.285], [1.552, 6.154, -9.274], [1.552, 3.093, -9.274], [4.603, 0.006, -9.25], [1.552, 9.242, -9.224], [6.155, 6.148, -8.185], [6.154, 3.096, -8.186], [3.08, 6.148, -8.166], [3.08, 3.096, -8.166], [6.152, 0.004, -8.162], [3.084, 0.004, -8.142], [6.153, 7.69, -7.091], [6.154, 1.553, -7.091], [0.0, 4.622, -7.086], [3.081, 7.69, -7.077], [3.081, 1.553, -7.076], [3.078, 4.622, -7.072], [1.537, 7.694, -5.992], [1.537, 1.547, -5.991], [4.62, 7.693, -5.988], [4.62, 1.547, -5.988], [1.537, 4.62, -5.986], [4.62, 4.62, -5.986], [1.538, 3.081, -4.9], [1.538, 6.159, -4.9], [1.538, 0.002, -4.907], [4.619, 3.082, -4.899], [4.619, 6.158, -4.899], [4.619, 0.002, -4.904], [3.079, 0.0, -3.81], [3.079, 3.079, -3.81], [3.079, 6.157, -3.81], [6.157, 0.0, -3.81], [6.157, 3.079, -3.81], [6.157, 6.157, -3.81], [3.079, 1.539, -2.721], [3.079, 4.618, -2.721], [3.079, 7.696, -2.721], [6.157, 1.539, -2.721], [6.157, 4.618, -2.721], [6.157, 7.696, -2.721], [4.618, 7.696, -1.633], [4.618, 1.539, -1.633], [4.618, 4.618, -1.633], [1.539, 7.696, -1.633], [1.539, 1.539, -1.633], [1.539, 4.618, -1.633], [4.618, 0.0, -0.544], [4.618, 3.079, -0.544], [4.618, 6.157, -0.544], [1.539, 0.0, -0.544], [1.539, 3.079, -0.544], [1.539, 6.157, -0.544], [0.0, 6.157, 0.544], [0.0, 0.0, 0.544], [0.0, 3.079, 0.544], [3.079, 6.157, 0.544], [3.079, 0.0, 0.544], [3.079, 3.079, 0.544], [0.0, 7.696, 1.633], [0.0, 1.539, 1.633], [0.0, 4.618, 1.633], [3.079, 7.696, 1.633], [3.079, 1.539, 1.633], [3.079, 4.618, 1.633], [1.539, 4.618, 2.721], [1.539, 7.696, 2.721], [1.539, 1.539, 2.721], [4.618, 4.618, 2.721], [4.618, 7.696, 2.721], [4.618, 1.539, 2.721], [1.539, 6.157, 3.81], [1.539, 0.0, 3.81], [1.539, 3.079, 3.81], [4.618, 6.157, 3.81], [4.618, 0.0, 3.81], [4.618, 3.079, 3.81], [3.078, 3.082, 4.896], [3.078, 6.15, 4.896], [3.078, -0.001, 4.904], [6.159, 3.082, 4.891], [6.159, 6.15, 4.891], [6.158, -0.001, 4.899], [0.003, 7.682, 5.984], [0.003, 1.551, 5.986], [0.002, 4.615, 5.988], [3.075, 7.681, 5.995], [3.075, 1.552, 5.997], [3.08, 4.615, 5.998], [4.625, 7.67, 7.063], [4.624, 1.559, 7.065], [1.533, 7.679, 7.079], [1.535, 4.612, 7.078], [4.627, 4.613, 7.078], [1.532, 1.553, 7.082], [4.62, -0.004, 8.098], [1.524, -0.003, 8.15], [4.634, 6.13, 8.194], [1.534, 6.129, 8.194], [4.632, 3.097, 8.199], [1.532, 3.099, 8.207], [3.108, 9.228, 9.169], [6.111, 9.229, 9.204], [3.081, 6.131, 9.261], [3.084, 3.093, 9.273], [0.011, 6.13, 9.307], [0.003, 3.096, 9.32], [3.102, 7.708, 10.259], [3.101, 1.509, 10.263], [6.122, 7.708, 10.316], [6.114, 1.511, 10.324], [3.096, 4.616, 10.432], [0.015, 4.618, 10.546], [1.555, 1.188, 11.252], [1.56, 8.02, 11.256], [4.583, 7.515, 11.385], [4.574, 1.67, 11.407], [1.616, 4.612, 11.588], [4.582, 4.717, 11.636], [4.556, 9.192, 13.102], [1.592, 6.711, 13.128], [1.588, 2.469, 13.131], [4.575, 4.568, 13.546], [4.248, 6.619, 13.638], [4.237, 2.518, 13.657], [1.962, 9.203, 13.711], [2.322, 4.584, 13.9], [6.094, 5.7, 14.688], [6.096, 3.449, 14.693], [0.044, 1.1, 14.696], [0.041, 8.046, 14.701], [3.806, 9.189, 15.386], [2.344, 6.886, 15.424], [2.343, 2.265, 15.422], [3.866, 4.577, 15.476], [4.62, 6.909, 16.268], [1.552, 4.576, 16.27], [4.618, 2.241, 16.264], [1.565, 9.194, 16.293], [5.363, 9.19, 17.058], [5.389, 4.574, 17.115], [0.821, 2.27, 17.051], [0.828, 6.88, 17.059], [3.096, 8.039, 17.899], [3.107, 3.427, 17.898], [3.101, 1.108, 17.892], [3.1, 5.728, 17.905], [0.799, 9.186, 18.704], [0.803, 4.581, 18.708], [5.381, 2.267, 18.693], [5.379, 6.882, 18.713], [4.629, 9.19, 19.523], [4.627, 4.58, 19.545], [1.554, 2.264, 19.489], [1.56, 6.887, 19.53], [2.293, 9.191, 20.334], [2.292, 4.573, 20.34], [3.883, 2.263, 20.322], [3.892, 6.887, 20.347], [0.016, 8.036, 21.152], [0.028, 3.421, 21.136], [0.023, 1.109, 21.134], [0.019, 5.733, 21.156], [3.901, 9.184, 22.001], [3.9, 4.583, 22.006], [2.332, 2.264, 21.894], [2.285, 6.883, 22.012]]}, "structure_relaxed_in_r2scan": {"lattice_angstrom": [[6.157, 0.0, 0.0], [0.0, 9.236, 0.0], [0.015, -2.336, 40.095]], "species": ["Ge", "Ge", "Ge", "Ge", "Cr", "Cr", "Cr", "Cr", "Cr", "Cr", "Cr", "Cr", "Cr", "C", "Cr", "Cr", "Cr", "Ge", "Ge", "Ge", "Si", "Si", "Si", "Si", "Si", "Si", "C", "C", "C", "C", "C", "C", "Si", "Si", "Si", "Si", "Si", "Si", "C", "C", "C", "C", "C", "C", "Si", "Si", "Si", "Si", "Si", "Si", "C", "C", "C", "C", "C", "C", "Si", "Si", "Si", "Si", "Si", "Si", "C", "C", "C", "C", "C", "C", "Si", "Si", "Si", "Si", "Si", "Si", "C", "C", "C", "C", "C", "C", "Si", "Si", "Si", "Si", "Si", "Si", "C", "C", "C", "C", "C", "C", "Si", "Si", "Si", "Si", "Si", "Si", "C", "C", "C", "C", "C", "C", "Si", "Si", "Si", "Si", "Si", "Si", "C", "C", "C", "C", "C", "C", "Si", "Si", "Si", "Si", "Si", "Si", "C", "C", "C", "C", "C", "C", "Si", "Si", "Si", "Si", "Si", "Si", "C", "C", "C", "C", "C", "C", "Si", "Si", "Si", "Si", "Si", "Si", "C", "C", "C", "C", "C", "C", "Si", "Si", "Si", "Si", "Si", "Si", "Ge", "Ge", "Ge", "C", "Cr", "Cr", "Cr", "Cr", "Cr", "Cr", "Cr", "Cr", "Cr", "Cr", "Cr", "Cr", "Ge", "Ge", "Ge", "Ge", "Cr", "Cr", "Cr", "Cr", "Cr", "Cr", "Cr", "Cr", "Cr", "Cr", "Cr", "Cr", "Ge", "Ge", "Ge", "Ge", "Cr", "Cr", "Cr", "Cr", "Cr", "Cr", "Cr", "Cr", "Cr", "Cr", "Cr", "Cr"], "cartesian_positions_angstrom": [[4.635, 4.616, -17.335], [4.664, 9.234, -17.272], [1.525, 6.923, -17.29], [1.527, 2.315, -17.293], [0.745, 4.619, -16.527], [5.405, 2.301, -16.452], [5.405, 6.931, -16.449], [0.776, 9.239, -16.452], [3.078, 8.1, -15.73], [3.078, 1.136, -15.735], [3.065, 3.513, -15.711], [3.065, 5.72, -15.711], [5.528, 4.618, -14.989], [1.528, 4.617, -14.752], [1.165, 6.602, -14.643], [1.164, 2.634, -14.645], [5.025, 9.234, -14.564], [4.69, 6.853, -14.13], [4.691, 2.381, -14.132], [1.462, 9.239, -14.136], [2.822, 3.002, -12.644], [2.821, 6.232, -12.644], [3.306, 9.235, -12.58], [0.203, 6.209, -12.478], [0.203, 3.025, -12.478], [5.976, 9.235, -12.403], [3.035, 4.617, -11.598], [0.006, 4.617, -11.484], [3.075, 1.527, -11.456], [3.075, 7.708, -11.456], [0.004, 7.7, -11.354], [0.004, 1.533, -11.354], [4.582, 4.618, -10.442], [1.55, 4.617, -10.377], [4.594, 1.558, -10.334], [4.594, 7.676, -10.334], [1.56, 7.726, -10.326], [1.56, 1.508, -10.326], [4.6, 6.127, -9.283], [4.6, 3.108, -9.284], [1.554, 6.152, -9.274], [1.554, 3.083, -9.274], [4.6, -0.001, -9.253], [1.549, 9.235, -9.22], [6.153, 6.144, -8.193], [6.153, 3.09, -8.194], [3.079, 6.144, -8.17], [3.079, 3.09, -8.171], [6.146, 0.0, -8.168], [3.082, 0.0, -8.148], [6.151, 7.686, -7.092], [6.152, 1.55, -7.091], [0.001, 4.617, -7.088], [3.081, 7.686, -7.077], [3.081, 1.549, -7.076], [3.077, 4.617, -7.072], [1.535, 7.691, -5.996], [1.536, 1.543, -5.995], [4.619, 7.691, -5.991], [4.618, 1.544, -5.99], [1.536, 4.618, -5.99], [4.62, 4.618, -5.991], [1.538, 3.078, -4.9], [1.538, 6.157, -4.899], [1.538, -0.001, -4.905], [4.62, 3.08, -4.898], [4.62, 6.155, -4.898], [4.62, -0.001, -4.902], [3.079, 0.0, -3.81], [3.079, 3.079, -3.81], [3.079, 6.157, -3.81], [6.157, 0.0, -3.81], [6.157, 3.079, -3.81], [6.157, 6.157, -3.81], [3.079, 1.539, -2.721], [3.079, 4.618, -2.721], [3.079, 7.696, -2.721], [6.157, 1.539, -2.721], [6.157, 4.618, -2.721], [6.157, 7.696, -2.721], [4.618, 7.696, -1.633], [4.618, 1.539, -1.633], [4.618, 4.618, -1.633], [1.539, 7.696, -1.633], [1.539, 1.539, -1.633], [1.539, 4.618, -1.633], [4.618, 0.0, -0.544], [4.618, 3.079, -0.544], [4.618, 6.157, -0.544], [1.539, 0.0, -0.544], [1.539, 3.079, -0.544], [1.539, 6.157, -0.544], [0.0, 6.157, 0.544], [0.0, 0.0, 0.544], [0.0, 3.079, 0.544], [3.079, 6.157, 0.544], [3.079, 0.0, 0.544], [3.079, 3.079, 0.544], [0.0, 7.696, 1.633], [0.0, 1.539, 1.633], [0.0, 4.618, 1.633], [3.079, 7.696, 1.633], [3.079, 1.539, 1.633], [3.079, 4.618, 1.633], [1.539, 4.618, 2.721], [1.539, 7.696, 2.721], [1.539, 1.539, 2.721], [4.618, 4.618, 2.721], [4.618, 7.696, 2.721], [4.618, 1.539, 2.721], [1.539, 6.157, 3.81], [1.539, 0.0, 3.81], [1.539, 3.079, 3.81], [4.618, 6.157, 3.81], [4.618, 0.0, 3.81], [4.618, 3.079, 3.81], [3.077, 3.085, 4.9], [3.077, 6.151, 4.9], [3.077, 0.001, 4.909], [6.158, 3.084, 4.896], [6.159, 6.152, 4.896], [6.158, 0.001, 4.903], [0.003, 7.683, 5.984], [0.003, 1.553, 5.986], [0.001, 4.617, 5.991], [3.074, 7.682, 5.995], [3.074, 1.555, 5.997], [3.08, 4.617, 6.002], [4.624, 7.674, 7.068], [4.624, 1.563, 7.07], [1.531, 7.682, 7.087], [1.534, 4.616, 7.09], [4.626, 4.617, 7.091], [1.531, 1.556, 7.09], [4.622, -0.0, 8.094], [1.522, 0.0, 8.152], [4.632, 6.138, 8.197], [1.531, 6.134, 8.2], [4.631, 3.097, 8.201], [1.531, 3.102, 8.209], [3.112, 9.235, 9.171], [6.105, 9.236, 9.212], [3.08, 6.137, 9.274], [3.083, 3.1, 9.284], [0.006, 6.136, 9.323], [0.002, 3.103, 9.333], [3.102, 7.717, 10.255], [3.104, 1.515, 10.258], [6.117, 7.718, 10.322], [6.114, 1.515, 10.327], [3.102, 4.622, 10.44], [0.009, 4.624, 10.549], [1.557, 1.187, 11.25], [1.558, 8.041, 11.252], [4.576, 7.554, 11.4], [4.575, 1.66, 11.415], [1.612, 4.623, 11.58], [4.583, 4.687, 11.685], [4.565, 9.211, 13.141], [1.603, 6.787, 13.155], [1.601, 2.421, 13.157], [4.633, 4.592, 13.594], [4.284, 6.62, 13.617], [4.276, 2.559, 13.645], [1.998, 9.218, 13.777], [2.163, 4.602, 13.867], [6.159, 5.717, 14.733], [6.157, 3.473, 14.732], [0.023, 1.142, 14.714], [0.021, 8.046, 14.72], [3.814, 9.208, 15.41], [2.373, 6.88, 15.423], [2.38, 2.307, 15.415], [3.874, 4.596, 15.41], [4.623, 6.909, 16.297], [1.6, 4.59, 16.32], [4.622, 2.275, 16.291], [1.576, 9.215, 16.293], [5.39, 9.208, 17.094], [5.408, 4.595, 17.124], [0.829, 2.284, 17.071], [0.835, 6.902, 17.076], [3.104, 8.058, 17.919], [3.122, 3.438, 17.939], [3.111, 1.122, 17.919], [3.116, 5.752, 17.942], [0.808, 9.204, 18.716], [0.813, 4.597, 18.735], [5.406, 2.282, 18.712], [5.399, 6.9, 18.735], [4.645, 9.207, 19.544], [4.647, 4.595, 19.558], [1.562, 2.279, 19.516], [1.571, 6.904, 19.552], [2.322, 9.205, 20.358], [2.326, 4.595, 20.363], [3.879, 2.282, 20.335], [3.899, 6.903, 20.365], [0.03, 8.054, 21.163], [0.036, 3.438, 21.135], [0.035, 1.123, 21.135], [0.032, 5.748, 21.162], [3.905, 9.198, 22.013], [3.907, 4.601, 22.017], [2.362, 2.283, 21.926], [2.311, 6.9, 22.025]]}}], "notes_on_the_results": {"notes": ["at electron barriers under 0.02 eV the Fermi level is inside r²SCAN's own conduction band, whose electrons may hold the barrier up", "the search could add or remove atoms at the chemical potentials given, as if from a reservoir, and the interface energy includes what that gained; had the two crystals been their only source, with pure elements left over, the same cells would give 2.75 J/m², or less if those elements reacted in turn"]}, "run_times": ["structure search with the learned potential PET-MAD, 2 runs (122 to 206 atoms): 855 to 1,027 s each on 16 vCPUs (AMD EPYC).", "r²SCAN relaxation in our DFT code (206 atoms): 331 s on 16 vCPUs (AMD EPYC).", "r²SCAN single point in our DFT code (206 atoms): 1,724 s on 16 vCPUs (AMD EPYC)."]}